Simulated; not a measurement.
{"formula": "Y3Si6N11", "space_group": "P4bm", "property": "Raman spectrum", "method": {"name": "harmonic modes at Γ, from force constants, Born charges and Raman tensors by perturbation theory in r²SCAN, with Placzek's formula for a powder's areas at 532 nm and 300 K, off resonance", "program": "The DFT code, with our own scripts for the modes, their symmetries and their areas", "known_error": "In our tests on 40 insulators, half of 110 measured Raman lines were met within 1.4%, and nine in ten within 7%; the line of largest area was the one that is measured strongest in 8 of 10 crystals (whose spectra we took from memory), and no efficiency was set against a measured one."}, "notes": ["Strongest means of largest area. Widths aren't calculated, and a narrow line may stand taller.", "Only a few kinds of bond are examined in naming a mode's motion, so it may also stretch others.", "The remaining notes are on the crystal's structure and ground state.", "The gap in r²SCAN is typically 20 to 30% too narrow, by our tests."], "structure": {"cell": {"a": 9.9, "c": 4.85}, "sites": [["Y", "2a", 0, 0, 0], ["Y", "4c", 0.1826, 0.6826, 0.0128], ["Si", "4c", 0.3809, 0.8809, 0.07], ["Si", "8d", 0.0798, 0.2083, 0.5579], ["N", "2b", 0.5, 0, 0.1012], ["N", "4c", 0.3476, 0.8476, 0.7218], ["N", "8d", 0.0791, 0.2235, 0.2036], ["N", "8d", 0.0793, 0.8189, 0.6799]], "relaxed_in": "r²SCAN", "starting_structure": "a calculated one from the Materials Project"}, "values": {"lines_allowed_by_symmetry": 74, "strongest_line_cm-1": 209, "strongest_line_percent_of_area": 26, "strongest_line_efficiency_1e-9_per_cm_per_sr": 120, "total_efficiency_1e-9_per_cm_per_sr": 440, "lines": [{"frequency_cm-1": 92, "symmetry": "E", "area_percent_of_strongest": 2, "kinetic_energy_and_motion": "Y 76%, N 16%"}, {"frequency_cm-1": 106, "symmetry": "B2", "area_percent_of_strongest": 28, "kinetic_energy_and_motion": "Y 91%"}, {"frequency_cm-1": 108, "symmetry": "B1", "area_percent_of_strongest": 1, "kinetic_energy_and_motion": "Y 76%, N 18%"}, {"frequency_cm-1": 127, "symmetry": "E", "area_percent_of_strongest": 3, "kinetic_energy_and_motion": "Y 84%"}, {"frequency_cm-1": 137, "symmetry": "A1", "area_percent_of_strongest": 11, "kinetic_energy_and_motion": "Y 86%"}, {"frequency_cm-1": 165, "symmetry": "A1", "area_percent_of_strongest": 24, "kinetic_energy_and_motion": "Y 86%"}, {"frequency_cm-1": 173, "symmetry": "E", "area_percent_of_strongest": 1, "kinetic_energy_and_motion": "Y 56%, N 27%, Si 18%"}, {"frequency_cm-1": 176, "symmetry": "E", "area_percent_of_strongest": 2, "kinetic_energy_and_motion": "N 45%, Y 39%, Si 16%"}, {"frequency_cm-1": 192, "symmetry": "E", "area_percent_of_strongest": 4, "kinetic_energy_and_motion": "Y 70%, N 24%"}, {"frequency_cm-1": 202, "symmetry": "B1", "area_percent_of_strongest": 6, "kinetic_energy_and_motion": "N 69%, Y 16%, Si 15%"}, {"frequency_cm-1": 207, "symmetry": "B2", "area_percent_of_strongest": "<1", "kinetic_energy_and_motion": "Y 85%"}, {"frequency_cm-1": 209, "symmetry": "A1", "area_percent_of_strongest": 100, "kinetic_energy_and_motion": "Y 38%, N 36%, Si 27%"}, {"frequency_cm-1": 213, "symmetry": "E", "area_percent_of_strongest": 15, "kinetic_energy_and_motion": "Y 41%, N 30%, Si 29%"}, {"frequency_cm-1": 215, "symmetry": "A1", "area_percent_of_strongest": 10, "kinetic_energy_and_motion": "Y 37%, N 32%, Si 31%"}, {"frequency_cm-1": 220, "symmetry": "B2", "area_percent_of_strongest": "<1", "kinetic_energy_and_motion": "Si 49%, N 43%"}, {"frequency_cm-1": 221, "symmetry": "E", "area_percent_of_strongest": 2, "kinetic_energy_and_motion": "Y 59%, N 23%, Si 18%"}, {"frequency_cm-1": 223, "symmetry": "B1", "area_percent_of_strongest": 4, "kinetic_energy_and_motion": "N 60%, Si 36%"}, {"frequency_cm-1": 257, "symmetry": "B2", "area_percent_of_strongest": "<1", "kinetic_energy_and_motion": "N 83%"}, {"frequency_cm-1": 264, "symmetry": "E", "area_percent_of_strongest": 3, "kinetic_energy_and_motion": "N 66%, Si 30%"}, {"frequency_cm-1": 288, "symmetry": "A1", "area_percent_of_strongest": 24, "kinetic_energy_and_motion": "N 88%"}, {"frequency_cm-1": 293, "symmetry": "E", "area_percent_of_strongest": 7, "kinetic_energy_and_motion": "N 61%, Si 34%"}, {"frequency_cm-1": 297, "symmetry": "B2", "area_percent_of_strongest": "<1", "kinetic_energy_and_motion": "N 85%"}, {"frequency_cm-1": 299, "symmetry": "B1", "area_percent_of_strongest": 1, "kinetic_energy_and_motion": "N 64%, Si 34%"}, {"frequency_cm-1": 317, "symmetry": "E", "area_percent_of_strongest": "<1", "kinetic_energy_and_motion": "N 51%, Si 44%"}, {"frequency_cm-1": 360, "symmetry": "B2", "area_percent_of_strongest": "<1", "kinetic_energy_and_motion": "N 59%, Si 37%"}, {"frequency_cm-1": 373, "symmetry": "E", "area_percent_of_strongest": 6, "kinetic_energy_and_motion": "N 56%, Si 41%"}, {"frequency_cm-1": 396, "symmetry": "E", "area_percent_of_strongest": 3, "kinetic_energy_and_motion": "N 91%"}, {"frequency_cm-1": 400, "symmetry": "A1", "area_percent_of_strongest": 14, "kinetic_energy_and_motion": "N 89%"}, {"frequency_cm-1": 408, "symmetry": "B2", "area_percent_of_strongest": "<1", "kinetic_energy_and_motion": "N 71%, Si 27%"}, {"frequency_cm-1": 418, "symmetry": "B1", "area_percent_of_strongest": 10, "kinetic_energy_and_motion": "Si 53%, N 47%"}, {"frequency_cm-1": 418, "symmetry": "E", "area_percent_of_strongest": "<1", "kinetic_energy_and_motion": "N 65%, Si 30%"}, {"frequency_cm-1": 437, "symmetry": "B1", "area_percent_of_strongest": "<1", "kinetic_energy_and_motion": "Si 80%, N 19%"}, {"frequency_cm-1": 451, "symmetry": "E", "area_percent_of_strongest": "<1", "kinetic_energy_and_motion": "N 54%, Si 45%"}, {"frequency_cm-1": 456, "symmetry": "A1", "area_percent_of_strongest": 2, "kinetic_energy_and_motion": "N 70%, Si 29%"}, {"frequency_cm-1": 477, "symmetry": "A1", "area_percent_of_strongest": 1, "kinetic_energy_and_motion": "N 57%, Si 42%"}, {"frequency_cm-1": 479, "symmetry": "E", "area_percent_of_strongest": "<1", "kinetic_energy_and_motion": "Si 50%, N 50%"}, {"frequency_cm-1": 505, "symmetry": "E", "area_percent_of_strongest": 5, "kinetic_energy_and_motion": "N 63%, Si 36%"}, {"frequency_cm-1": 506, "symmetry": "B1", "area_percent_of_strongest": 1, "kinetic_energy_and_motion": "N 87%"}, {"frequency_cm-1": 508, "symmetry": "B2", "area_percent_of_strongest": 1, "kinetic_energy_and_motion": "N 87%"}, {"frequency_cm-1": 521, "symmetry": "B2", "area_percent_of_strongest": "<1", "kinetic_energy_and_motion": "N 56%, Si 44%"}, {"frequency_cm-1": 524, "symmetry": "E", "area_percent_of_strongest": "<1", "kinetic_energy_and_motion": "N 50%, Si 48%"}, {"frequency_cm-1": 557, "symmetry": "E", "area_percent_of_strongest": 10, "kinetic_energy_and_motion": "N 67%, Si 32%"}, {"frequency_cm-1": 559, "symmetry": "A1", "area_percent_of_strongest": 6, "kinetic_energy_and_motion": "N 50%, Si 49%"}, {"frequency_cm-1": 559, "symmetry": "B2", "area_percent_of_strongest": "<1", "kinetic_energy_and_motion": "Si 63%, N 37%"}, {"frequency_cm-1": 590, "symmetry": "E", "area_percent_of_strongest": "<1", "kinetic_energy_and_motion": "Si 60%, N 39%"}, {"frequency_cm-1": 590, "symmetry": "A1", "area_percent_of_strongest": 2, "kinetic_energy_and_motion": "N 69%, Si 29%"}, {"frequency_cm-1": 662, "symmetry": "B2", "area_percent_of_strongest": 12, "kinetic_energy_and_motion": "Si 76%, N 23%"}, {"frequency_cm-1": 665, "symmetry": "E", "area_percent_of_strongest": 6, "kinetic_energy_and_motion": "N 56%, Si 43%"}, {"frequency_cm-1": 688, "symmetry": "A1", "area_percent_of_strongest": 6, "kinetic_energy_and_motion": "Si 55%, N 45%"}, {"frequency_cm-1": 691, "symmetry": "B1", "area_percent_of_strongest": "<1", "kinetic_energy_and_motion": "Si 65%, N 35%; stretches Si–N"}, {"frequency_cm-1": 694, "symmetry": "E", "area_percent_of_strongest": 1, "kinetic_energy_and_motion": "N 56%, Si 43%; stretches Si–N"}, {"frequency_cm-1": 702, "symmetry": "B1", "area_percent_of_strongest": "<1", "kinetic_energy_and_motion": "N 52%, Si 47%; stretches Si–N"}, {"frequency_cm-1": 702, "symmetry": "A1", "area_percent_of_strongest": 5, "kinetic_energy_and_motion": "Si 68%, N 31%"}, {"frequency_cm-1": 730, "symmetry": "E", "area_percent_of_strongest": "<1", "kinetic_energy_and_motion": "Si 54%, N 46%; stretches Si–N"}, {"frequency_cm-1": 736, "symmetry": "E", "area_percent_of_strongest": "<1", "kinetic_energy_and_motion": "N 53%, Si 47%; stretches Si–N"}, {"frequency_cm-1": 742, "symmetry": "B2", "area_percent_of_strongest": 7, "kinetic_energy_and_motion": "Si 59%, N 41%; stretches Si–N"}, {"frequency_cm-1": 779, "symmetry": "B2", "area_percent_of_strongest": "<1", "kinetic_energy_and_motion": "N 54%, Si 46%; stretches Si–N"}, {"frequency_cm-1": 784, "symmetry": "A1", "area_percent_of_strongest": 9, "kinetic_energy_and_motion": "N 51%, Si 48%; stretches Si–N"}, {"frequency_cm-1": 874, "symmetry": "B1", "area_percent_of_strongest": "<1", "kinetic_energy_and_motion": "N 74%, Si 26%; stretches Si–N"}, {"frequency_cm-1": 874, "symmetry": "E", "area_percent_of_strongest": "<1", "kinetic_energy_and_motion": "N 80%, Si 20%; stretches Si–N"}, {"frequency_cm-1": 875, "symmetry": "A1", "area_percent_of_strongest": "<1", "kinetic_energy_and_motion": "N 80%, Si 20%; stretches Si–N"}, {"frequency_cm-1": 880, "symmetry": "B2", "area_percent_of_strongest": "<1", "kinetic_energy_and_motion": "N 80%, Si 20%; stretches Si–N"}, {"frequency_cm-1": 901, "symmetry": "E", "area_percent_of_strongest": "<1", "kinetic_energy_and_motion": "N 75%, Si 24%; stretches Si–N"}, {"frequency_cm-1": 918, "symmetry": "B1", "area_percent_of_strongest": 5, "kinetic_energy_and_motion": "N 83%, Si 17%; stretches Si–N"}, {"frequency_cm-1": 925, "symmetry": "E", "area_percent_of_strongest": "<1", "kinetic_energy_and_motion": "N 84%, Si 16%; stretches Si–N"}, {"frequency_cm-1": 936, "symmetry": "E", "area_percent_of_strongest": "<1", "kinetic_energy_and_motion": "N 87%; stretches Si–N"}, {"frequency_cm-1": 956, "symmetry": "B2", "area_percent_of_strongest": "<1", "kinetic_energy_and_motion": "N 85%, Si 15%; stretches Si–N"}, {"frequency_cm-1": 969, "symmetry": "A1", "area_percent_of_strongest": 2, "kinetic_energy_and_motion": "N 82%, Si 18%; stretches Si–N"}, {"frequency_cm-1": 992, "symmetry": "A1", "area_percent_of_strongest": 2, "kinetic_energy_and_motion": "N 81%, Si 19%; stretches Si–N"}, {"frequency_cm-1": 1034, "symmetry": "E", "area_percent_of_strongest": "<1", "kinetic_energy_and_motion": "N 86%; stretches Si–N"}, {"frequency_cm-1": 1042, "symmetry": "B1", "area_percent_of_strongest": 1, "kinetic_energy_and_motion": "N 90%; stretches Si–N"}, {"frequency_cm-1": 1052, "symmetry": "E", "area_percent_of_strongest": "<1", "kinetic_energy_and_motion": "N 82%, Si 18%; stretches Si–N"}, {"frequency_cm-1": 1084, "symmetry": "B2", "area_percent_of_strongest": "<1", "kinetic_energy_and_motion": "N 82%, Si 18%; stretches Si–N"}, {"frequency_cm-1": 1193, "symmetry": "E", "area_percent_of_strongest": "<1", "kinetic_energy_and_motion": "N 82%, Si 18%; stretches Si–N"}], "optical_modes_by_where_symmetry_allows_them": {"Raman": "12B1 + 16B2", "Raman and infrared": "16A1 + 30E", "neither Raman nor infrared": "13A2"}, "mean_electronic_permittivity": 4.83}, "ground_state": {"method": "r²SCAN", "program": "dft", "energy_above_hull_meV_per_atom": 0, "magnetic_order": "none"}, "notes_on_the_results": {"notes": ["In the vibration at 209 cm⁻¹, with the largest move of an atom taken as 0.1 Å, the first-order changes of length include −0.03 to +0.13 Å for Y–N (2.34 to 2.71 Å long, and changing most at 2.71).", "For the three strongest lines, the sites with at least 15% of the kinetic energy are: Y1 (28%), Si2 (22%) and N2 (19%) in the A1 line at 209 cm⁻¹; Y2 (91%) in the B2 line at 106 cm⁻¹; Y2 (83%) in the A1 line at 165 cm⁻¹. An element's sites are numbered in the structure's order.", "Polar modes are given at their transverse frequencies, with only the Raman area that is scattered within about 15 cm⁻¹ of those. Their longitudinal and oblique waves scatter at other frequencies, up to 1214 cm⁻¹, and are left out of the lines, the total and the shares.", "A separate calculation of its harmonic spectrum, by frozen waves, found no imaginary mode at its own wavevectors."]}, "run_times": {"this_property": ["r²SCAN DFPT Γ-point phonons, permittivity and Born charges with their ground state (40 atoms, 24 k-points, further k-points of its own for the field's response): 1.9 min on 16 vCPUs (AMD EPYC).", "r²SCAN DFPT Raman tensors and χ⁽²⁾ with their ground state (40 atoms, 16 k-points, further k-points of its own for the field's response): 2.7 min on 16 vCPUs (AMD EPYC).", "Together these used 73 vCPU-minutes."]}}